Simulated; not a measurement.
{"formula": "Co2NiInN", "space_group": "P4/mmm", "property": "optical response and colour of a metal", "method": {"name": "r²SCAN", "program": "dft", "known_error": "In our tests on 21 metals, its reflectance near 633 nm missed the measured one by 4 percentage points in the median, but by 19 to 28 in copper, TiN and AuAl₂, and in an earlier test by 38 in VN."}, "notes": ["The spectrum is that of independent particles, without local fields or spin–orbit coupling. The free electrons' damping isn't calculated, but taken as 0.1 eV. The transitions between bands are smeared by 0.1 eV, and their lifetimes, which would smooth peaks and dips, are left out.", "A reflectance is a flat surface's at normal incidence, and the colour is that of its mirror reflection in daylight. They and ε are means over polarisations. The film is free-standing and has that mean ε, and the sunlight is AM1.5G. The sphere is far smaller than the wavelength, and a value for a range is a mean over photon energy. The dip is the lowest clear local minimum from 390 to 750 nm, and its place is only rough.", "These are the figures of the magnetic order that is given, and can change much with that order. The plasma energy and colour can be far off if the moments are false.", "The lowest plasmon is taken as the first energy at which ε₁ rises through zero with an ε₂ under 2, or under 5 if that zero is sharp. The strongest peak of energy loss can lie far higher. Over 8 eV ε₁ often grazes zero, so the plasmon can be many eV wide, and another zero could have counted. Its energy hasn't been tested against measurement.", "The remaining notes are on the crystal's structure and ground state.", "r²SCAN can give a metal moments that are too large, or that the real one lacks, and can choose the wrong order.", "r²SCAN puts the magnetic metals Cr, Fe and Co too low in energy beside many of their compounds, so this crystal's energy above the hull may be too high."], "values": {"unscreened_plasma_energy_of_free_electrons_eV": 2.62, "least_unscreened_plasma_energy_over_polarisations_eV": 2.5, "polarisation_of_plasmon_and_onset": "none, as they are those of the mean ε", "lowest_plasmon_eV": 15.03, "interband_onset_eV": null, "reflectance_percent": {"450 nm": 38, "550 nm": 43, "633 nm": 44, "650 nm": 45}, "permittivity_at_633_nm": {"ε1": 6.4, "ε2": 15}, "dip_in_reflectance": {"wavelength_nm": 450, "reflectance_percent": 38}, "interband_ε2": {"0.5 eV": 43, "0.75 eV": 29, "1 eV": 18, "1.25 eV": 15, "1.5 eV": 16, "2 eV": 15, "3 eV": 12, "5 eV": 15}, "colour_CIELAB": {"L*": 72, "a*": -1, "b*": 5, "C*": 5}, "sunlight_absorbed_by_an_opaque_piece_percent": 54, "daylight_through_a_10_nm_film_percent": 31, "width_of_hyperbolic_range_eV": 0.0, "absorption_of_a_small_sphere_in_water_um2_per_um3": {"400 to 700 nm": 13, "700 to 1350 nm": 5.9}, "mean_interband_ε2_from_800_to_2500_nm": 22}, "structure": {"cell": {"a": 3.795, "c": 3.9}, "sites": [["Co", "2e", 0, 0.5, 0.5], ["Ni", "1a", 0, 0, 0], ["In", "1c", 0.5, 0.5, 0], ["N", "1b", 0, 0, 0.5]], "relaxed_in": "r²SCAN", "starting_structure": "a calculated one from the Alexandria database"}, "ground_state": {"method": "r²SCAN", "program": "dft", "energy_above_hull_meV_per_atom": 71, "magnetic_order": "ferromagnetic"}, "notes_on_the_results": {"notes": ["The free electrons' plasma energy is 2.62 eV (2.7 across c and 2.5 along c). The mean ε₁ first rises through zero at 0.90 eV, but with an ε₂ of 20 that is too damped to count as a plasmon. The lowest zero that is sharp, or has little loss, is the plasmon at 15.03 eV.", "Up to 8 eV, the mean ε₂ of the transitions between bands has a local peak of 16 at 4.8 eV. It is already over 1 at 0.3 eV, the lowest energy that is looked at, so no onset is given. A clear window, in which it stays under 1 just above the plasmon, is looked for only where the plasmon lies under 5 eV.", "At 633 nm, depending on the polarisation, it reflects 46% across c and 42% along c, a contrast of 4 points.", "The absorption of a small sphere of it in water has no strong, clear peak between 0.5 and 5 eV, but rises to 35 μm² per μm³ by 5 eV. The sphere's plasmon needs ε₁ near −3.5 and a small ε₂.", "From 0.45 eV to 0.67 eV, ε₁ is negative for one polarisation and positive for another, and that is the widest of several such stretches. But to count as hyperbolic it has to be larger in size than ε₂ in both, and no such range is 0.05 eV wide. Within that stretch it comes nearest at 0.56 eV, where ε is −7.8 + 43i across c and 4.8 + 45i along c."]}, "run_times": {"this_property": ["r²SCAN single point with independent-particle optics (5 atoms, 1,568 k-points, 392-point k-mesh for the optics, 72 bands, k·p interpolation between the k-points, spin-polarised): 64 s on 4 vCPUs (AMD EPYC)."]}}